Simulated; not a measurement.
{"formula": "MnGaF5", "space_group": "C2/c", "property": "refractive index and optical absorption", "method": {"name": "r²SCAN+U by independent particles, moved to HSE06's gap, without excitons, local fields, phonons or spin–orbit coupling", "program": "dft", "known_error": "We have no test on magnets, and in our tests on 54 other crystals with direct gaps over 1.2 eV, it missed the refractive index measured below the gap by 3% on average."}, "notes": ["In a magnet one shift for all transitions is crude, and those within an ion's own shell, which colour many such crystals, are missing.", "The onsets share the error of HSE06's gap. We have no test on such salts of divalent manganese, and in our tests on ten ionic halides without moments, to which it gave 4 to 6 eV, HSE06 was 1.1 to 2.6 eV narrower than the measured band gap.", "The remaining notes are on the crystal's structure and ground state.", "In our tests on five chlorides and bromides, the gap in r²SCAN with a U was up to 1.5 eV too narrow. We have tested no fluoride, whose gap may be several eV too narrow.", "r²SCAN+U can choose the wrong magnetic order, or give one to a crystal that really has none."], "caution": "The crystal's structure or ground state is in some doubt; see the notes after the results.", "structure": {"cell": {"a": 8.593, "b": 6.228, "c": 7.411, "beta": 115.74}, "sites": [["Mn", "4e", 0, 0.4629, 0.25], ["Ga", "4a", 0, 0, 0], ["F", "4e", 0, 0.0862, 0.25], ["F", "8f", 0.0209, 0.2972, 0.9687], ["F", "8f", 0.2375, 0.0336, 0.6266]], "relaxed_in": "r²SCAN+U (U = 1.7 eV on Mn)", "starting_structure": "a calculated one from the Alexandria database"}, "values": {"refractive_index_at_long_wavelengths": 1.46, "electronic_permittivity": 2.14, "refractive_index_at_589_nm": 1.47, "refractive_index_at_589_nm_by_polarisation": {"along c": 1.46, "along b": 1.47, "perpendicular to the bc plane": 1.48}, "birefringence_at_long_wavelengths": 0.013, "birefringence_at_589_nm": 0.015, "abbe_number": 78, "onset_of_direct_absorption_at_1_per_μm_eV": 5.94, "onset_above_band_gap_eV": 1.02, "onset_of_direct_absorption_at_10_per_μm_eV": 7.96, "direct_absorption_at_589_nm_per_μm": 0, "efficiency_of_an_ideal_solar_cell_0.5_μm_thick_by_direct_absorption_percent": 0.0}, "ground_state": {"method": "r²SCAN+U", "program": "dft", "energy_above_hull_meV_per_atom": 10, "magnetic_order": "antiferromagnetic"}, "notes_on_the_results": {"notes": ["Every transition is moved up by 1.15 eV, which makes the least direct gap 4.93 eV, as in HSE06. That is also its band gap, to within 0.02 eV.", "The transition across r²SCAN+U's least direct gap, at Γ, is forbidden or nearly so: its Kane energy 2|p|²/m is under 0.01 eV. The first transition at that point whose mean Kane energy is 1 eV or more lies 2.87 eV higher.", "Direct absorption that is under 1 per μm, but can still matter in a thick piece, begins at the least direct gap of 4.93 eV.", "Some polarisation reaches 1 per μm at 5.56 eV, and at 6.43 eV all of them do, a spread of 0.87 eV.", "Up to 12 eV, the mean ε₂, smoothed, has peaks of 0.30 at 7.0 eV and 1.4 at 10.1 eV.", "The remaining notes are on the crystal's structure and ground state.", "Only estimates put some other structures of this formula higher, so one may still be lower. They rest on stored DFT results in the DFT code's r²SCAN+U+rVV10, shifted by a fit to the scale of the DFT code's r²SCAN+U. Only the shift depends on structures that a learned potential relaxed."]}, "run_times": {"this_property": ["HSE06 single point (14 atoms, 32 k-points, spin-polarised): 70 s on 16 vCPUs (Intel Xeon).", "r²SCAN+U single point with independent-particle optics, 2 runs (14 atoms, 245 k-points, spin-polarised): 46 s (1 k-point for the optics, 34 empty bands) and 10 min (50 empty bands) on 16 vCPUs (AMD EPYC).", "Together these used 3.3 vCPU-hours."]}}